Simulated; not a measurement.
{"property": "capture of carriers at a defect's level", "host": "zinc-blende ZnS", "formula": "ZnS", "space_group": "F-43m", "defect": "Ag on a site of Zn", "symbol": "Ag_Zn", "level": "(+1/0)", "series": ["Capture at the levels of Ag_Zn in zinc-blende ZnS", "Capture at the (+1/0) level of Ag_Zn in zinc-blende ZnS, alone and with a neighbouring defect", "Capture at the (+1/0) level of defects on a site of Zn in zinc-blende ZnS", "Capture at the (+1/0) level of Ag on a cation's site, in several hosts"], "method": "Every value is calculated by DFT, and not measured, in our plane-wave PAW DFT code. Each is under its method's name: the screened hybrid HSE06; DD-r²SCAN, which is r²SCAN with a share of 1/ε∞ = 0.184 of unscreened exact exchange; the middle-range hybrid HISS; or plain r²SCAN, whose gap is too narrow. The cell has 216 sites, on r²SCAN's lattice, with one mean-value k-point and smooth cutoffs centred on 330 eV (HSE06 and HISS) and 420 eV (DD-r²SCAN and r²SCAN). Each charge's start came from a search of many sites, shapes and spins in r²SCAN and HSE06, on an earlier build. HSE06 relaxed those starts. To find two states that a downhill path joins, one charge's structure is then given the other charge and relaxed. Each method relaxed both states at those spins, and followed each along the line through the minima, with closed shells kept unpolarised. Lower electronic states were searched for at both minima's structures, and not at the other points. The points take a looser SCF tolerance than the default, which moved a test's energy by under 0.2 meV. Where the carrier leaves its orbital on the defect, the difference of the two curves is extended as a straight line. Levels have Kumagai and Oba's correction (Phys. Rev. B 89, 195205), and count from that method's own band edges. The ions beyond the cell are added, as a second vibration that a point charge displaces, to the relaxation energies, Huang–Rhys factors, light, barriers and cross-sections. Cross-sections follow Alkauskas, Yan and Van de Walle (Phys. Rev. B 90, 075202), on each method's anharmonic curves. All take HSE06's electron–phonon coupling with the bands within 26 meV of the edge, uncorrected for the cell's charge, and a point charge's Sommerfeld factor at HSE06's harmonic mean mass. That analysis is by our own code. There is no spin–orbit coupling, dispersion term, vibrational entropy or narrowing of the gap by vibrations.", "lab_check": {"result": "This kind missed most of the marks that were set before it was compared with measurements. Only its levels passed. The figures are HSE06's, mostly for Si, Ge and GaN, and no gate oxide or silicon nitride was checked.", "levels": "Passed in HSE06 and DD-r²SCAN, and missed in the other two. 55 of 57 were found, and missed by 0.13 eV on average (10% of the gap), and by up to 0.67. DD-r²SCAN's missed by 0.13, HISS's by 0.18 and r²SCAN's by 0.28. Differences within a host missed by 0.14 eV, which is 90% of their mean size, though those over 0.2 eV had the right sign in 93% of pairs. The only three in oxides (Ga₂O₃ and ZnO) were all about 0.4 eV too shallow (34 to 71% of their depth). HSE06's gaps of GaN and AlN are 8% too narrow, and the other hybrids' 5 to 16% too wide. Oxides' gaps may be further off.", "relaxation_energies": "Missed. 20 were too large by 0.17 eV on average (53% of the measured mean), as an offset and not a factor, and the other hybrids' were larger still. In GaN about 0.07 eV of that comes from how the measured ones are defined. Changes within a host were good to 28%, and those over 0.1 eV had the right sign in 96% of pairs. Ten phonon energies were 37% too low, largely as they leave out the ions beyond the cell.", "light": "Missed. All 16 energies were too low, by 0.45 eV on average (17%; DD-r²SCAN's missed by 12% and HISS's by 11%) and by up to 1.3 in ZnO, though changes over 0.2 eV within a host all had the right sign. Ten widths in GaN were within 11% on average, but their order was unreliable.", "cross_sections": "Missed badly. 30 of 44 got a value. The 16 that release under three times their relaxation energy were off by a median factor of 10, and by up to 10⁵. The other 14 were off by a median factor of about 6,000, and by up to 10¹⁰ or more, nearly all too low, as were all 7 at attractive centres.", "barriers": "Missed. The cross-sections' own had a value for only 11, which missed by 0.02 eV on average, or as much as their size. Of the 16 classical barriers on the curves, 8 were under 0.1 eV, and the rest were 0.12 to 2.3 eV. So a high barrier or a small cross-section here doesn't show that the real capture is slow."}, "known_error": "A random sample, of 69 levels of 25 defects, was repeated in HSE06 in a cell about twice as large, at one k-point. In gaps over 2 eV the levels moved by 0.3% of the gap on average, the relaxation energies by 1.5% of their mean and the barriers by 5% of theirs. In narrower gaps those were 1.3%, 7% and 27%, the last mostly in a few cases. Cross-sections typically moved under twofold, but at worst by over 10⁵ (in Ge). By the later, fuller set of those repeats, about one in nine distances between the minima, and one in seven Huang–Rhys factors, moved by 10% or more. Searching 26 crossings in all coordinates changed their barriers by about 20% of their mean, and lowered 5 by over 0.1 eV. In a small cell, VASP's HSE06 repeated 172 sums of the two relaxation energies to 0.3% of their mean in the wider gaps, and to 0.5% in the narrower. In one more it ended in another electronic state, and was 55% higher. A barrier that rests on an extended curve is rough. Searching 61 defects again, with three times the random moves, found a lower state at 7 of their 183 stable charges (4%).", "definitions": "Q is the mass-weighted distance along the straight line from the higher charge's minimum (x = 0) to the lower's (x = 1). A charge's relaxation energy is its energy at the other's structure above its own minimum. Its phonon energy is from the cell's curvature along Q about that minimum, and its Huang–Rhys factor counts the phonons in its relaxation. A barrier on the curves is the least classical energy at which the two states meet, with the carrier at its band's edge. Tunnelling or a crossing off the line can make a real activation energy far lower, and a repulsive centre's field adds to it. Marcus's is (released − λ)²/4λ, for the mean relaxation energy λ, where the two are within twofold. A capture is inverted if it releases more than the final charge's relaxation energy. Light's energies are vertical ones, between the level and that band's edge. They're given where they lie in the gap and both charges keep the carrier on the defect, and don't show that it glows. A width is at half height, for a Gaussian. It takes one vibration along the line for all those in the cell, and so is narrower than they would give wherever soft and stiff ones both take part. A cross-section is for direct capture by many phonons alone, into one final structure, and is the coefficient over √(3kT/m), with the density-of-states mass. It leaves out capture through excited or hydrogen-like states, other vibrations, Auger capture and light, so a real one can be far larger. The carrier is taken to be in its band, though many oxides trap holes by themselves. A host's atom between the sites, with an empty site beside it, has sometimes just swung aside by about 1 Å, with its bonds whole. A small v is a vacancy.", "notes_with_values_in_HSE06_unless_they_name_another_method": ["Some of these results are doubtful; see the notes after them."], "band_gap_eV": {"HSE06": 3.38, "DD-r²SCAN": 3.94, "HISS": 3.92, "r²SCAN": 2.71}, "level_above_valence_band_eV": {"HSE06": 0.03, "DD-r²SCAN": 0.21, "HISS": 0.08, "r²SCAN": -0.01}, "distance_between_the_minima_u½Å": {"HSE06": 2.15, "DD-r²SCAN": 2.0, "HISS": 2.18, "r²SCAN": 1.48}, "longest_move_of_an_atom_Å": {"HSE06": 0.09, "DD-r²SCAN": 0.09, "HISS": 0.09, "r²SCAN": 0.06}, "part_of_each_relaxation_energy_from_ions_beyond_the_cell_eV": 0.08, "states": [{"charge": 1, "net_spin_μB": 2, "structure_in_HSE06": "One Ag lies on a 4-fold site of Zn, with 4 S at 2.43 to 2.46 Å.", "relaxation_is_a_rough_one_from_an_extended_curve_in": "HSE06, DD-r²SCAN and HISS", "relaxation_energy_eV": {"HSE06": 0.15, "DD-r²SCAN": 0.17, "HISS": 0.21, "r²SCAN": 0.11}, "phonon_energy_meV": {"HSE06": 12, "DD-r²SCAN": 14, "HISS": 15, "r²SCAN": 10}, "Huang_Rhys_factor": {"HSE06": 7.9, "DD-r²SCAN": 8.1, "HISS": 10.0, "r²SCAN": 4.5}}, {"charge": 0, "net_spin_μB": 1, "structure_in_HSE06": "One Ag lies on a 4-fold site of Zn, with 4 S at 2.45 to 2.48 Å.", "relaxation_energy_eV": {"HSE06": 0.18, "DD-r²SCAN": 0.2, "HISS": 0.26, "r²SCAN": 0.12}, "phonon_energy_meV": {"HSE06": 14, "DD-r²SCAN": 16, "HISS": 18, "r²SCAN": 12}, "Huang_Rhys_factor": {"HSE06": 9.2, "DD-r²SCAN": 9.3, "HISS": 12.0, "r²SCAN": 4.8}}], "electron_capture": {"reaction": "Ag_Zn(+1) + e⁻ → Ag_Zn(0)", "centre": "attractive", "energy_released_eV": {"HSE06": 3.34, "DD-r²SCAN": 3.72, "HISS": 3.84, "r²SCAN": 2.72}, "barrier_rests_on_an_extended_curve_in": "HSE06, DD-r²SCAN, HISS and r²SCAN", "barrier_on_the_curves_eV": {"HSE06": "over 2.5", "DD-r²SCAN": "over 2.5", "HISS": "over 2.5", "r²SCAN": "over 2.5"}, "Marcus's_barrier_eV": {"HSE06": "over 2.5", "DD-r²SCAN": "over 2.5", "HISS": "over 2.5", "r²SCAN": "over 2.5"}, "emitted_light_eV": {"HSE06": 3.16, "DD-r²SCAN": 3.52, "HISS": 3.58, "r²SCAN": 2.61}, "its_width_at_0_K_eV": {"HSE06": 0.16, "DD-r²SCAN": 0.17, "HISS": 0.2}, "doubts_on_the_cross_section": "In HSE06 the capture releases over three times its relaxation energy, where one vibration gives far too little, and other routes usually take over. The coupling along the line is very weak, as it is where symmetry forbids it, so other vibrations, or a band just past the edge, may carry the capture. The coupling is that of one of several orbitals of nearly the same energy, so the carrier's own may differ. An attractive centre often captures much faster through its hydrogen-like states.", "direct_multiphonon_cross_section_at_300_K_cm²": {"HSE06": "under 1e-24", "DD-r²SCAN": "under 1e-24", "HISS": "under 1e-24", "r²SCAN": "under 1e-24"}, "in_HSE06": {"coupling_eV_per_u½Å": 0.0001, "coupling_taken_at": "Ag_Zn(+1)", "Sommerfeld_factor_at_300_K": 8.5}}, "hole_capture": {"reaction": "Ag_Zn(0) + h⁺ → Ag_Zn(+1)", "centre": "neutral", "energy_released_eV": {"HSE06": 0.03, "DD-r²SCAN": 0.21, "HISS": 0.08, "r²SCAN": -0.01}, "barrier_rests_on_an_extended_curve_in": "DD-r²SCAN", "barrier_on_the_curves_eV": {"HSE06": 0.03, "DD-r²SCAN": 0.0, "HISS": 0.02, "r²SCAN": 0.04}, "Marcus's_barrier_eV": {"HSE06": 0.03, "DD-r²SCAN": 0.0, "HISS": 0.03, "r²SCAN": 0.04}, "absorbed_light_that_frees_the_carrier_eV": {"HSE06": 0.21, "DD-r²SCAN": 0.41, "HISS": 0.34, "r²SCAN": 0.1}, "doubts_on_the_cross_section": "The coupling is that of one of several orbitals of nearly the same energy, so the carrier's own may differ.", "direct_multiphonon_cross_section_at_300_K_cm²": {"HSE06": 7.5e-15, "DD-r²SCAN": 3.2e-14, "HISS": 8.2e-15, "r²SCAN": 3e-15}, "its_range_among_the_hybrids_in_decades": 0.6, "in_HSE06": {"coupling_eV_per_u½Å": 0.022, "coupling_taken_at": "Ag_Zn(+1)", "Sommerfeld_factor_at_300_K": 1.0, "coefficient_at_300_K_cm³_per_s": 8.6e-08, "cross_section_cm²": {"150 K": 7.4e-15, "450 K": 7.1e-15}, "its_activation_energy_near_300_K_eV": 0.0}}, "agreement_between_methods": {"the_level_lies": {"in the gap's lower half": "HSE06, DD-r²SCAN and HISS", "outside the gap": "r²SCAN"}, "the_lower_barrier_on_the_curves_is": {"the hole's": "HSE06, DD-r²SCAN, HISS and r²SCAN"}, "the_electron's_capture_is": {"inverted": "HSE06, DD-r²SCAN, HISS and r²SCAN"}, "the_hole's_capture_is": {"not inverted": "HSE06, HISS and r²SCAN", "inverted": "DD-r²SCAN"}, "range_of_λ_among_the_hybrids_as_percent_of_its_mean": 35}, "atoms_in_HSE06": {"orbital_that_takes_the_carrier": "By Löwdin's projections at x = 0.5 and one k-point, which can make like atoms differ, it has 18% on S2 (mostly p), 18% on S4 (mostly p) and 11% on Ag1 (mostly d), and 17% on the half of the atoms that is furthest from the defect.", "bonds_and_near_distances_that_change_most_Å_from_+1_to_0": ["Zn2–S2 2.356 → 2.303", "Zn4–S4 2.355 → 2.304", "S1–Ag1 2.432 → 2.483", "Zn1–S2 2.356 → 2.331", "Zn3–S4 2.355 → 2.332", "S5–Zn5 2.346 → 2.324"], "columns": "atom | place at x = 0, in Å from the defect's middle | move to x = 1, in Å | moments at x = 0 and 1, in μB | Bader charges likewise", "nearest_atoms": ["Ag1 | 0.00 0.00 0.00 | 0.06 0.03 -0.03 | 0.31 0.24 | 0.50 0.48", "S1 | -1.41 -1.40 1.41 | 0.04 0.00 0.00 | 0.07 0.03 | -0.91 -0.94", "S2 | 1.46 -1.33 -1.46 | -0.05 -0.06 -0.05 | 0.27 0.11 | -0.79 -0.89", "S3 | -1.33 1.46 -1.46 | 0.03 0.01 -0.01 | 0.27 0.23 | -0.79 -0.81", "S4 | 1.46 1.46 1.34 | -0.05 0.05 0.06 | 0.27 0.11 | -0.79 -0.89", "Zn1 | 2.74 -2.67 -0.01 | -0.04 0.01 -0.04 | 0.01 0.01 | 0.98 0.98", "Zn2 | 0.01 -2.67 -2.74 | 0.01 -0.05 -0.04 | 0.01 0.00 | 0.98 0.98", "Zn3 | 2.74 0.01 2.68 | -0.04 0.04 -0.01 | 0.01 0.01 | 0.98 0.98", "Zn4 | 0.01 2.74 2.68 | 0.01 0.04 0.05 | 0.01 0.00 | 0.98 0.98", "S5 | 1.39 -4.00 -4.08 | 0.00 -0.04 -0.04 | 0.04 0.00 | -0.96 -0.98", "Zn5 | 0.03 -5.36 -5.43 | 0.00 -0.02 -0.02 | 0.00 0.00 | 0.98 0.98"]}, "curves_in_HSE06": {"columns": "x | Q in u½Å | the cell's energy in eV above its own minimum, of Ag_Zn(+1) | of Ag_Zn(0). Brackets mark a point that the curve leaves out, as one charge's electrons are changing their state there or before it, and a dash one that wasn't obtained.", "points": ["-5.53 | -11.87 | 2.594 | –", "-4.06 | -8.70 | 1.396 | –", "-2.69 | -5.77 | 0.608 | –", "-1.38 | -2.97 | 0.156 | (0.357)", "0.00 | 0.00 | 0.000 | 0.097", "0.25 | 0.54 | 0.005 | 0.055", "0.50 | 1.07 | 0.018 | 0.025", "0.75 | 1.61 | 0.039 | 0.006", "1.00 | 2.15 | (0.067) | 0.000", "2.19 | 4.69 | (0.292) | 0.148", "3.37 | 7.24 | (0.767) | 0.612", "4.55 | 9.76 | – | 1.408", "5.77 | 12.39 | – | 2.600"]}, "host_crystal": {"primitive_cell_Å": ["2.6951 -2.6951 0.0000", "-2.6951 0.0000 -2.6951", "2.6951 2.6951 0.0000"], "supercell_matrix": [[-3, 0, 3], [-3, 0, -3], [-3, -6, -3]], "nearest_image_Å": 16.2, "means_over_directions_in_r²SCAN": {"optical_permittivity": 5.43, "static_permittivity": 8.53, "mean_longitudinal_optical_phonon_meV": 42}, "masses_of_one_band_and_valley_in_HSE06": {"electron": {"density_of_states": 0.2, "harmonic_mean": 0.2}, "hole": {"density_of_states": 1.0, "harmonic_mean": 0.39}}}, "notes_on_the_results": {"notes_with_values_in_HSE06_unless_they_name_another_method": ["In r²SCAN the level lies outside the gap, so one of the two charges would give up its carrier to a band.", "In r²SCAN the carrier changes its orbital on the defect between the minima. The curves keep to one orbital, so barriers beyond that change are less sure.", "In r²SCAN the carrier's orbital reaches across much of the cell, so its values may depend on the cell's size."]}, "run_times": ["HSE06 relaxation and search for lower electronic states in our DFT code, 3 runs (216 atoms): 36 to 66 s each on one H100.", "HSE06 in our DFT code: both charges' relaxations, the points of both curves, and the searches for lower electronic states (216 atoms): 512 s on one H100.", "HSE06 relaxation of the perfect supercell, and band edges in the primitive cell, in our DFT code (216 atoms): 12 s on one H100.", "HSE06 electron–phonon couplings with the band edges in our DFT code (216 atoms): 247 s on one H100.", "DD-r²SCAN in our DFT code: both charges' relaxations, the points of both curves, and the searches for lower electronic states (216 atoms): 915 s on one H100.", "DD-r²SCAN relaxation of the perfect supercell, and band edges in the primitive cell, in our DFT code (216 atoms): 18 s on one H100.", "HISS in our DFT code: both charges' relaxations, the points of both curves, and the searches for lower electronic states (216 atoms): 541 s on one H100.", "HISS relaxation of the perfect supercell, and band edges in the primitive cell, in our DFT code (216 atoms): 26 s on one H100.", "r²SCAN in our DFT code: both charges' relaxations, the points of both curves, and the searches for lower electronic states (216 atoms): 3,343 s on 32 vCPUs (AMD EPYC 9755).", "r²SCAN relaxation of the perfect supercell, and band edges in the primitive cell, in our DFT code (216 atoms): 52 s on 32 vCPUs (AMD EPYC 9755)."]}